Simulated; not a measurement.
{"formula": "YRuCuSi2", "space_group": "I-4m2", "property": "plasma frequency and Fermi velocity", "method": {"name": "r²SCAN", "program": "The DFT code and BoltzTraP2 26.3.1", "known_error": "In our tests on 28 metals, its plasma frequencies missed the measured ones by 13% in the median and were mostly too high, most of all in the magnets Fe and FeSn, at 1.7 and 2.6 times the measured."}, "notes": ["BoltzTraP2 interpolated the bands from 264 irreducible k-points. The sums over the Fermi surface are at 300 K, without spin–orbit coupling. The plasma frequency is Drude's, unscreened. All electrons are taken to have one mean free path λ, which isn't calculated. Correlations that make electrons heavier are left out."], "values": {"plasma_frequency_eV": 3.71, "rms_fermi_velocity_1e5_m_per_s": 4.48, "resistivity_times_mean_free_path_1e-16_ohm_m2": 17.3, "lowest_plasma_frequency_eV": 3.57, "highest_plasma_frequency_eV": 3.99, "resistivity_times_mean_free_path_along_best_axis_1e-16_ohm_m2": 16.9, "resistivity_times_mean_free_path_along_worst_axis_1e-16_ohm_m2": 17.5}, "structure": {"cell": {"a": 3.988, "c": 10.031}, "sites": [["Y", "2a", 0, 0, 0], ["Ru", "2c", 0, 0.5, 0.25], ["Cu", "2d", 0, 0.5, 0.75], ["Si", "4e", 0, 0, 0.3798]], "relaxed_in": "r²SCAN", "starting_structure": "a calculated one from the Open Quantum Materials Database"}, "ground_state": {"method": "r²SCAN", "program": "dft", "energy_above_hull_meV_per_atom": 84, "magnetic_order": "none"}, "notes_on_the_results": {"notes": ["The plasma frequency is 3.57 eV in the ab plane and 3.99 along c, with a root mean square of 3.71. On their own k-mesh, these sums have 0.42 states per eV and atom at the Fermi level.", "The resistivity times λ is 17.5 × 10⁻¹⁶ Ω m² in the ab plane and 16.9 along c, with a harmonic mean of 17.3."]}, "run_times": {"this_property": ["r²SCAN single point with band energies, 3 runs (5 atoms, 576 k-points): from 14 s (bands at 89 k-points) to 23 s (bands at 320 k-points) on 4 vCPUs, summing to 55 s.", "BoltzTraP2, band interpolation and Boltzmann transport, 2 runs (5 atoms, 4 bands): 4 s (89 irreducible k-points) and 6 s (264 irreducible k-points) on 4 vCPUs (AMD EPYC).", "Together these used 4.3 vCPU-minutes."]}}